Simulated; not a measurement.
{"series": "F on C's site in different crystals, at a charge of +3, as a scatterer of heat", "what_changes": "the host, in order of its own conductivity", "about": "These values are gathered from the members' own records, and the series may have further members that aren't given here. A pair of members is compared in the methods that have both. The methods disagree on it if two put it in opposite orders, each by more than any stated margin, and it's otherwise too close to tell if one is within that margin. Signs are counted likewise. A percentage is null where the mean size is within the margin. Agreement between methods doesn't show that they're right.", "quantities": [{"quantity": "the thermal resistivity that 1e20 defects per cm³ add at 300 K, in m K/kW", "methods_and_checks": ["Each value is from VASP's force constants in that method, our T-matrix for one defect, and phono3py's Boltzmann equation, with our own sum over the three lowest branches. HSE06 and PBEsol take part of their force constants from r²SCAN, so the three aren't independent. Scattering by free carriers is left out, and for dopants that give them the measured added resistivity is typically four times r²SCAN's. For other impurities r²SCAN's is typically off by a factor of 1.6, either way. Both missed our pass mark of 1.5. Defects nearly always lower the conductivity, so the tally of signs says little here."], "members": [{"member": "4H-SiC", "note": "It's rough in r²SCAN and HSE06, for a reason that its own record gives. It's at 2b (0.3333, 0.6667, 0.4381).", "r²SCAN": 3.44, "HSE06": 3.27}, {"member": "3C-SiC", "note": "It's rough in r²SCAN and HSE06, for a reason that its own record gives.", "r²SCAN": 3.07, "HSE06": 2.98}], "agreement": {"HSE06 against r²SCAN": {"on_each_member's_sign": {"agree": 2, "disagree": 0}, "on_each_pair's_order": {"agree": 1, "disagree": 0}, "mean_difference": -0.13, "mean_absolute_difference_as_percent_of_the_mean_size": 4.0, "mean_absolute_difference_in_changes_between_members_as_percent_of_their_mean_size": 21.6}}}, {"quantity": "the fall in the conductivity, as a mean over directions, at 300 K with 1e20 defects per cm³, in per cent", "methods_and_checks": ["Each value is from VASP's force constants in that method, our T-matrix for one defect, and phono3py's Boltzmann equation, with our own sum over the three lowest branches. HSE06 and PBEsol take part of their force constants from r²SCAN, so the three aren't independent. Scattering by free carriers is left out, and for dopants that give them the measured added resistivity is typically four times r²SCAN's. For other impurities r²SCAN's is typically off by a factor of 1.6, either way. Both missed our pass mark of 1.5. Defects nearly always lower the conductivity, so the tally of signs says little here."], "members": [{"member": "4H-SiC", "note": "It's rough in r²SCAN and HSE06, for a reason that its own record gives. It's at 2b (0.3333, 0.6667, 0.4381).", "r²SCAN": 58.7, "HSE06": 59.8}, {"member": "3C-SiC", "note": "It's rough in r²SCAN and HSE06, for a reason that its own record gives.", "r²SCAN": 59.4, "HSE06": 60.6}], "agreement": {"margin": 1.0, "HSE06 against r²SCAN": {"on_each_member's_sign": {"agree": 2, "disagree": 0}, "on_each_pair's_order": {"agree": 0, "disagree": 0, "too_close_to_tell": 1}, "mean_difference": 1.15, "mean_absolute_difference_as_percent_of_the_mean_size": 1.9, "mean_absolute_difference_in_changes_between_members_as_percent_of_their_mean_size": null}}}, {"quantity": "the guest's mean stiffness against being moved alone, as a change in per cent from that of the atom that it replaces", "methods_and_checks": ["Each value is from VASP's force constants in that method, our T-matrix for one defect, and phono3py's Boltzmann equation, with our own sum over the three lowest branches. HSE06 and PBEsol take part of their force constants from r²SCAN, so the three aren't independent. Scattering by free carriers is left out, and for dopants that give them the measured added resistivity is typically four times r²SCAN's. For other impurities r²SCAN's is typically off by a factor of 1.6, either way. Both missed our pass mark of 1.5."], "members": [{"member": "4H-SiC", "note": "It's rough in r²SCAN and HSE06, for a reason that its own record gives. It's at 2b (0.3333, 0.6667, 0.4381).", "r²SCAN": -86.0, "HSE06": -86.0}, {"member": "3C-SiC", "note": "It's rough in r²SCAN and HSE06, for a reason that its own record gives.", "r²SCAN": -86.0, "HSE06": -86.0}], "agreement": {"margin": 2.0, "HSE06 against r²SCAN": {"on_each_member's_sign": {"agree": 2, "disagree": 0}, "on_each_pair's_order": {"agree": 0, "disagree": 0, "too_close_to_tell": 1}, "mean_difference": 0.0, "mean_absolute_difference_as_percent_of_the_mean_size": 0.0, "mean_absolute_difference_in_changes_between_members_as_percent_of_their_mean_size": null}}}]}